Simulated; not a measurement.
{"formula": "BaNi2SbAs", "space_group": "I4mm", "property": "plasma frequency and Fermi velocity", "method": {"name": "r²SCAN", "program": "The DFT code and BoltzTraP2 26.3.1", "known_error": "In our tests on 28 metals, its plasma frequencies missed the measured ones by 13% in the median and were mostly too high, most of all in the magnets Fe and FeSn, at 1.7 and 2.6 times the measured."}, "notes": ["BoltzTraP2 interpolated the bands from 180 irreducible k-points. The sums over the Fermi surface are at 300 K, without spin–orbit coupling. The plasma frequency is Drude's, unscreened. All electrons are taken to have one mean free path λ, which isn't calculated. Correlations that make electrons heavier are left out."], "values": {"plasma_frequency_eV": 4.23, "rms_fermi_velocity_1e5_m_per_s": 4.69, "resistivity_times_mean_free_path_1e-16_ohm_m2": 13.3, "lowest_plasma_frequency_eV": 2.47, "highest_plasma_frequency_eV": 4.88, "resistivity_times_mean_free_path_along_best_axis_1e-16_ohm_m2": 10.2, "resistivity_times_mean_free_path_along_worst_axis_1e-16_ohm_m2": 34.5}, "structure": {"cell": {"a": 4.244, "c": 12.165}, "sites": [["Ba", "2a", 0, 0, 0], ["Ni", "4b", 0, 0.5, 0.2313], ["Sb", "2a", 0, 0, 0.3401], ["As", "2a", 0, 0, 0.6495]], "relaxed_in": "r²SCAN", "starting_structure": "a calculated one from the Open Quantum Materials Database"}, "ground_state": {"method": "r²SCAN", "program": "dft", "energy_above_hull_meV_per_atom": 61, "magnetic_order": "none"}, "notes_on_the_results": {"notes": ["The plasma frequency is 4.88 eV in the ab plane and 2.47 along c, with a root mean square of 4.23. On their own k-mesh, these sums have 0.68 states per eV and atom at the Fermi level.", "The resistivity times λ is 10.2 × 10⁻¹⁶ Ω m² in the ab plane and 34.5 along c, with a harmonic mean of 13.3."]}, "run_times": {"this_property": ["r²SCAN single point with band energies, 3 runs (5 atoms, 400 k-points): from 18 s (bands at 87 k-points) to 31 s (bands at 320 k-points) on 4 vCPUs (AMD EPYC), summing to 78 s.", "BoltzTraP2, band interpolation and Boltzmann transport, 2 runs (5 atoms, 4 bands): 4 s (87 irreducible k-points) and 4 s (180 irreducible k-points) on 4 vCPUs (Intel Xeon).", "Together these used 5.7 vCPU-minutes."]}}